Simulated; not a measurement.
{"formula": "Sr2BiRuO6", "space_group": "P2_1/c", "property": "magnetocrystalline anisotropy and orbital moments", "method": {"name": "r²SCAN with spin–orbit coupling, in the projected form, by second variation, without the spins' canting", "program": "dft", "known_error": "On insulators with first-row d³ or high-spin d⁵ ions in our tests, it missed the measured anisotropy by up to 0.35 meV per magnetic atom. On eight of those in the DFT code, second variation missed by up to 0.13 meV, which was half of that crystal's measured value, and gave the wrong sign for one with a tiny anisotropy. r²SCAN has no unique form for spins that can tilt. On 60 random magnets with small cells, in the DFT code but with older PAW data and coarser k-meshes, the spin–orbit part in its multicollinear form, which we trust less, differed from the projected form's by a median of 21%, and had the other sign for 6."}, "notes": ["These values belong to the calculated collinear order, which may well not be the real one, and another order would have others.", "With so heavy an element, second variation can be a third off a self-consistent result.", "With 4d and 5d ions we have set three insulators against measurements, whose sizes are uncertain by a factor of two or three. For SrRu₂O₆ and NaOsO₃ r²SCAN gave the measured easy axis, but a smaller size, by up to about five times, or fifteen with canting left out. For (NH₄)₂ReF₆, with rubidium standing in for its ammonium, it gave about twice the size that a powder's susceptibility suggests, and the other sign.", "The anisotropy is for 0 K, and includes the dipolar energy. We haven't tested the orbital moments against measurements.", "An element's sites are numbered as they come in the structure.", "The remaining notes are on the crystal's structure and ground state.", "With spin–orbit coupling a gap in r²SCAN is usually too narrow, so it needn't be nearer the real one than the gap without.", "The magnetic orders were compared without spin–orbit coupling, which is strong on Ru, and can change which is lowest.", "r²SCAN can choose the wrong magnetic order, or give one to a crystal that really has none."], "caution": "Some of these results are doubtful; see the notes after them.", "structure": {"cell": {"a": 5.797, "b": 5.945, "c": 10.06, "beta": 124.72}, "sites": [["Sr", "4e", 0.2617, 0.0471, 0.7498], ["Bi", "2a", 0, 0, 0], ["Ru", "2d", 0.5, 0, 0.5], ["O", "4e", 0.1831, 0.0313, 0.272], ["O", "4e", 0.2699, 0.6868, 0.0436], ["O", "4e", 0.369, 0.2277, 0.051]], "relaxed_in": "r²SCAN", "starting_structure": "a calculated one from the Alexandria database"}, "values": {"anisotropy_constant_MJ_per_m3": 0.2, "anisotropy_energy_meV_per_magnetic_atom": 0.18, "easy_axis": "[1 0 0.96]", "hard_axis": "[1 0 −0.03]", "direction_is_clear_of_the_known_error": false, "orbital_moments_μB": {"spins along [1 0 0.96]": {"Ru": -0.016, "O1": -0.001, "O2": 0.008, "O3": 0.008}, "spins along b": {"Ru": -0.014, "O1": 0.007, "O2": 0.005, "O3": 0.0}}}, "ground_state": {"method": "r²SCAN", "program": "dft", "energy_above_hull_meV_per_atom": 23, "magnetic_order": "antiferromagnetic"}, "notes_on_the_results": {"notes": ["In the calculated order, spins are parallel out to 5.80 Å, and opposed in all of the Ru–Ru pairs at 5.84 Å and in all at 5.88 Å. The real crystal's pattern can be another.", "Spin–orbit coupling is added to the collinear state by second variation. In r²SCAN the spin moments within atomic spheres are Ru ±1.61, O1 ±0.10, O2 ±0.11, O3 ±0.10 μB. Without spin–orbit coupling, and on a rough k-mesh, the gap is about 0.9 eV.", "The easiest direction comes out as [1 0 0.96]. Spins along b cost 0.177 meV per magnetic atom more, and along [1 0 −0.03], the hardest, 0.189. The barrier between the first two is K = 0.200 MJ/m³, to within about 0.016 from the k-points and their smearing. In our tests on insulators semilocal functionals have missed by as much as this K, so which direction is easiest is in some doubt.", "In meV per magnetic atom, the energy along b less that along [1 0 0.96] is made of +0.188 from spin–orbit coupling in second variation and −0.010 from the dipolar fields between the atoms (without a sample's shape). Half the change in each element's spin–orbit energy is Sr +0.019, Bi +0.084, Ru +0.089, O +0.000. That splits what two elements cause together equally between them, and would add up to the first part if second order were exact.", "Orbital moments are means over a site's atoms, projected on orthogonalised (Löwdin) atomic orbitals, in second variation, and positive where parallel to the atom's spin.", "The dipolar part is summed over the spin density of the run without spin–orbit coupling. It leaves out each atom's field on itself, taking an atom to be all the points that lie nearest to it. With touching spheres as the atoms, it would be −0.011 meV per magnetic atom, in place of −0.010.", "In its projected form, r²SCAN sees the spin density only along the direction that is being tested, so a tilt of the spins away from that direction has no exchange field. Symmetry lets the spins cant when they lie along some of these directions. The projected form leaves out the energy of that canting, which can exceed the whole anisotropy, and reverse its sign. Second variation in the multicollinear form, which includes canting but can also give an ion a false anisotropy, above all one of spin ½, would make the whole energy along b less that along [1 0 0.96] +0.181 meV per magnetic atom, in place of +0.177.", "The finest k-mesh has 480 points, with a smearing of 0.05 eV. The directions are compared by their free energies at that smearing. The PAW data and the cutoff, of 594 eV, are the defaults of the DFT code.", "The remaining notes are on the crystal's structure and ground state.", "Without a U, the gap in r²SCAN of a compound with moments on an open d shell can be several times too narrow."]}, "run_times": {"this_property": ["r²SCAN single point (20 atoms, 60 k-points, spin-polarised): 34 s on 8 vCPUs (Intel Xeon).", "NumPy and SciPy, dipolar sum over the spin density: 12 s on 8 vCPUs (Intel Xeon).", "r²SCAN single point with force-theorem magnetic anisotropy, continued from the converged state, 2 runs (20 atoms, 60 k-points, 480-point k-mesh for the non-self-consistent bands, spin-polarised): 5.5 to 5.8 min each on 8 vCPUs (Intel Xeon).", "Together these used 97 vCPU-minutes."]}}